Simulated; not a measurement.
{"formula": "ZnAlAsSe", "space_group": "R3m", "property": "point defect", "of": {"defect": "Se on As's site"}, "method": {"name": "HSE06 supercell at one k-point, with the atoms held where r²SCAN left them after a search in PBEsol, and corrected for its size", "program": "VASP 6.6.1, with our DFT code for the band gap and the permittivities, and pydefect 0.10.1 for the correction", "known_error": "This sort of defect wasn't checked systematically, but donors' levels deeper than 0.1 eV were 0.3 eV from measured ones on average, and anion vacancies' 0.5 eV."}, "notes": ["Charges from +1 to −1 were calculated, in a supercell of 48 atoms whose images lie 10.6 Å apart. There, at one mean-value k-point, away from Γ, VASP relaxed ten defect structures with PBEsol, and then, with r²SCAN, the best at each charge that the defect held. A relaxation stops, often at its first step in the second functional, once it is predicted to gain under 4 meV more in the first or 8 meV in the second, and that gain is counted. One that runs out of steps may have up to 50 meV left. The size correction (after Kumagai and Oba) uses a static permittivity of 10.0.", "Only the nearest neighbours are listed, so longer bonds may be left out.", "The remaining notes are on the crystal's structure and ground state.", "The gap in r²SCAN is typically 20 to 30% too narrow, by our tests."], "caution": "Some of these results are doubtful; see the notes after them.", "structure": {"cell": {"a": 4.011, "c": 19.629}, "sites": [["Zn", "3a", 0, 0, 0], ["Al", "3a", 0, 0, 0.496], ["As", "3a", 0, 0, 0.1234], ["Se", "3a", 0, 0, 0.6205]], "relaxed_in": "r²SCAN", "starting_structure": "a calculated one, made by putting other elements into a structure from the Materials Project or the Crystallography Open Database and relaxing it with the learned potential PET-OMat"}, "values": {"host_band_gap_eV": 2.42, "stable_charges": [1, 0], "transition_levels": [{"charges": "+1/0", "above_valence_band_eV": 2.4, "below_conduction_band_eV": 0.02, "kind": "shallow donor"}]}, "ground_state": {"method": "r²SCAN", "program": "our DFT code", "energy_above_hull_meV_per_atom": 1, "magnetic_order": "none"}, "notes_on_the_results": {"notes": ["VASP then ran HSE06 on four of the defect's structures and on the perfect cell, with the atoms held. Those are the states that were stable in r²SCAN or might become so, and the hybrid hasn't tested any other charge. The valence-band top is the perfect cell's highest level, moved by r²SCAN's step from its k-point to the true top, and the gap of 2.4 eV is HSE06's by our DFT code.", "As the Fermi level rises through the gap, the defect's charge goes from +1 to 0. (+1/0) is shallow: no deeper state of its electron was found, and a hydrogen-like model with a calculated band mass of 0.16 free-electron masses binds it by roughly 0.021 eV. No negative state was found to be stable in the gap (though the crossing (+1/−1) lies only 0.16 eV inside the conduction band).", "Counting from the valence-band top, the study from r²SCAN's energies, in the same gap, has (+1/0) shallow, about 0.021 eV from the conduction-band bottom by a hydrogen-like model.", "At a charge of +1, it has 3 Al at 2.52 Å and 1 Zn at 2.57 Å, where As had 1 Zn at 2.42 Å and 3 Al at 2.44 Å.", "These further numbers aren't settled. Another state at a charge of 0 isn't counted, since a carrier has a wide orbital, which in so small a cell gains too much by exchange with itself. If it is counted, then by HSE06's own states, at +1, 0 and −1, (+1/0) lies 0.29 eV inside the conduction band. The energy of so spread an electron depends on the cell. At its one k-point, the perfect crystal's lowest empty level lies 0.76 eV above the conduction-band bottom, and the electron gains up to 0.12 eV by exchange with itself.", "A shallow level's depth isn't the hybrid's own, since the model takes its mass and permittivity from the study in r²SCAN. HSE06 often makes so wide a gap too narrow, by a few tenths of an eV or, in the widest, by over 2 eV, so levels may lie further from one edge or both than is given, and one just inside the true gap may be missed."]}, "run_times": {"this_property": ["Our DFT code, r²SCAN single point (4 atoms, 108 k-points): 3 s on 4 vCPUs (AMD EPYC 9R45).", "Our DFT code, HSE06 single point (4 atoms, 108 k-points): 9 s on 16 vCPUs (AMD EPYC).", "Our DFT code, r²SCAN single point with band energies (4 atoms, 196 k-points, bands at 4 k-points): 8 s on 4 vCPUs (AMD EPYC).", "Our DFT code, r²SCAN DFPT Γ-point phonons, permittivity and Born charges with their ground state (4 atoms, 196 k-points, further k-points of its own for the field's response): 57 s on 4 vCPUs (Intel Xeon 6975P-C).", "pydefect, finite-size charge corrections, 11 runs: 2 to 3 s each on 4 vCPUs (AMD EPYC), summing to 25 s.", "Its runs, timed or not, include those on the perfect crystal, and the semilocal search for the defect's structures."]}}